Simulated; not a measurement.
{"formula": "YIn", "space_group": "P4/mmm", "property": "magnetic ordering temperature, exchange couplings and magnons", "method": {"name": "r²SCAN linear response, with a classical Monte Carlo", "program": "The DFT code and UppASD 6.0.2"}, "notes": ["The spins are turned slightly, with all the electrons free to relax, and the energy is mapped on E = −Σ J e·e over pairs of unit vectors, so a positive J favours parallel spins.", "The Curie–Weiss temperature is much rougher than an ordering temperature, and can have the wrong sign where couplings compete.", "A coupling's neighbours are the number of such pairs that an atom of its first site has, on average."], "caution": "Some of these results are doubtful; see the notes after them.", "structure": {"cell": {"a": 3.467, "c": 4.386}, "sites": [["Y", "1a", 0, 0, 0], ["In", "1d", 0.5, 0.5, 0.5]], "relaxed_in": "r²SCAN", "starting_structure": "a calculated one from the Materials Project"}, "values": {"neel_temperature_K": 132, "mean_field_temperature_K": 185, "curie_weiss_temperature_K": 119, "model_keeps_the_order": true, "magnon_bandwidth_meV": 617, "mean_spins_with_what_they_induce_μB": {"Y": 0.31}, "chief_couplings": [{"pair": "Y–Y", "distance_Å": 3.47, "neighbours": 4, "spins": "parallel", "J_meV": 9.9}, {"pair": "Y–Y", "distance_Å": 4.39, "neighbours": 2, "spins": "opposed", "J_meV": 1.8}, {"pair": "Y–Y", "distance_Å": 4.9, "neighbours": 4, "spins": "parallel", "J_meV": -1.9}, {"pair": "Y–Y", "distance_Å": 5.59, "neighbours": 8, "spins": "opposed", "J_meV": -1.6}, {"pair": "Y–Y", "distance_Å": 6.58, "neighbours": 8, "spins": "opposed", "J_meV": -1.0}, {"pair": "Y–Y", "distance_Å": 6.93, "neighbours": 4, "spins": "parallel", "J_meV": 1.3}]}, "ground_state": {"method": "r²SCAN", "program": "dft", "energy_above_hull_meV_per_atom": 8, "magnetic_order": "antiferromagnetic"}, "notes_on_the_results": {"notes": ["No d or f shell in it has a moment of over 0.25 μB, so the model takes the atoms with the largest moments for its spins. Such moments needn't act as rigid spins, so its temperatures may be far off.", "In this calculation it is a metal.", "All of one atom's couplings add up to: Y +47.9 meV. In such a sum each counts as positive where it favours this order. The model fades them out between 12 and 24 Å, and each sum is of the faded ones, though the chief couplings are given whole. In the model, parallel spins lie 8.5 meV per spin above this order, with the structure held.", "In the model this order is stable against every small turn, so no spiral, canting or other order lies lower.", "Moments this small change their size as they turn, which the model leaves out, so the temperatures may be wrong by a factor of two or more. Couplings that oppose this order cancel 36% of those that favour it. The Monte Carlo's figure is sensitive to errors in that share.", "The magnons are from linear spin-wave theory without anisotropy, and long waves travel at 52 km/s in the fastest direction and 30 in the slowest. But the long waves depend too much on distant couplings for that to be given as a value. The higher magnons would be broadened by the electrons' spin flips. The model holds these small moments at a fixed size, so its magnons may be far off.", "The response is on a k-mesh of 1,000 points, with a smearing of 0.1 eV.", "A metal's distant couplings converge slowly. In our test on 142 metals of up to 16 atoms, by the force theorem, a k-mesh 1.5 times as fine, with the couplings faded out by 36 Å, changed the mean-field temperature by a median 1%. It changed those stiffnesses and magnon speeds that we would give as values by a median 3%, and one in ten by over 14%, and it reversed the order's stability against small turns in 9 of the metals.", "The remaining notes are on the crystal's structure and ground state.", "The crystal lies 8 meV per atom above another structure of this formula, one built by analogy with a form of YAl, in space group Cmcm.", "DFT often gives a metal weak moments that the real one lacks, so this one's may not be real."]}, "run_times": {"this_property": ["r²SCAN single point (4 atoms, 128 k-points, spin-polarised, light settings): 2 s on 4 vCPUs (AMD EPYC).", "r²SCAN single point with exchange couplings (4 atoms, 1,000 k-points, spin-polarised): 9.5 min on 4 vCPUs (Intel Xeon).", "UppASD, classical Heisenberg Monte Carlo temperature scan with the model's ground state and spin waves (2 spins and 1,090 couplings per cell, supercells of some thousands of spins): 8.3 min on 2 vCPUs (AMD EPYC).", "Together these used 55 vCPU-minutes."]}}